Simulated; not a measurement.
{"formula": "C8H7BrN2", "space_group": "P2_1/c", "property": "relaxed structure and formation energy", "method": {"name": "r²SCAN+rVV10", "program": "dft", "known_error": "On molecular and organic crystals with hydrogen in our tests, none with a Hubbard U, it put 14 formation energies 0.1 eV per atom below their measured enthalpies, and made volumes 5% too small, on average. Its competing phases and elements may have used any of our builds. Put on one zero, their energies agreed within 0.13 meV per atom in nine of ten, but about one magnetic run in fifty ended in another state."}, "notes": ["The hull is built from a list of measured and predicted phases of these elements, in the same method. Most of those were relaxed by a learned potential and then loosely by DFT, which in a few left the potential's cell as it was.", "The formation energy leaves out zero-point energy, which matters with so much hydrogen.", "The cohesive energy is relative to free atoms, and not to free molecules.", "An organic compound can lie far above the hull and still keep, since its bonds change only over high barriers.", "The groups are judged by their atoms' distances, and leave out bonds to metals.", "A label such as C1 counts that element's sites, in the structure's order.", "The formation energy is relative to graphite, H₂ molecules, N₂ molecules and solid Br₂.", "Our list of phases has no other structure of this formula, so none was compared.", "In a crystal of molecules, the gap in r²SCAN+rVV10 was typically 35 to 45% narrower than by G₀W₀ in our tests."], "values": {"formation_energy_eV_per_atom": 0.004, "energy_above_hull_meV_per_atom": 285, "cohesive_energy_eV_per_atom": 4.95, "band_gap_eV": 3.1, "gap_is_direct": true, "least_direct_gap_eV": 3.1, "density_g_per_cm3": 1.84, "volume_Å3_per_atom": 10.59, "magnetic_order": "none", "covalent_groups_of_non_metals_per_formula_unit": {"C8H7BrN2": 1}, "dimensions_of_bonding": 0, "is_polar": false, "nearest_neighbours_Å": {"C–H": 1.08, "C–N": 1.33, "C–C": 1.36, "C–Br": 1.89}, "neighbours": {"C1 and C5": "1 H at 1.08 Å and 2 C at 1.37 to 1.41 Å (C–C–C 119 to 120°)", "C2 and C6": "1 H at 1.08 Å, 1 N at 1.36 to 1.37 Å and 1 C at 1.36 to 1.38 Å (N–C–C 106 to 118°)", "C3": "2 C at 1.36 and 1.41 Å (122° apart) and 1 Br at 1.89 Å", "C4": "2 N at 1.33 and 1.40 Å and 1 C at 1.40 Å", "C7": "1 N at 1.36 Å and 2 C at 1.38 and 1.48 Å", "C8": "3 H (2 at 1.09 and 1 at 1.10 Å) and 1 C at 1.48 Å", "H1, H2, H3, H4, H5, H6 and H7": "1 C at 1.08 to 1.10 Å", "N1": "3 C (1 at 1.36, 1 at 1.37 and 1 at 1.40 Å)", "N2": "2 C at 1.33 and 1.36 Å (106° apart)", "Br": "1 C at 1.89 Å"}, "lowest_mixture_of_other_formulas": [{"formula": "C", "share_of_atoms": 0.444}, {"formula": "NH4Br", "space_group": "P-43m", "share_of_atoms": 0.333, "formation_energy_eV_per_atom": -0.6, "structure_is_from": "the Materials Project"}, {"formula": "NH3", "space_group": "P2_13", "share_of_atoms": 0.222, "formation_energy_eV_per_atom": -0.365, "structure_is_from": "the Materials Project"}], "energy_above_that_mixture_meV_per_atom": 285}, "structure": {"cell": {"a": 3.863, "b": 17.733, "c": 11.13, "beta": 90.51}, "sites": [["C", "4e", 0.0602, 0.1524, 0.048], ["C", "4e", 0.0782, 0.6492, 0.6998], ["C", "4e", 0.0922, 0.0914, 0.8559], ["C", "4e", 0.1147, 0.7126, 0.5069], ["C", "4e", 0.1633, 0.0918, 0.9804], ["C", "4e", 0.3537, 0.7266, 0.1619], ["C", "4e", 0.3879, 0.6863, 0.0567], ["C", "4e", 0.4457, 0.1116, 0.4603], ["H", "4e", 0.1084, 0.1544, 0.1439], ["H", "4e", 0.1363, 0.6535, 0.795], ["H", "4e", 0.2573, 0.1146, 0.5326], ["H", "4e", 0.2975, 0.045, 0.0223], ["H", "4e", 0.3123, 0.0929, 0.3788], ["H", "4e", 0.3624, 0.569, 0.0141], ["H", "4e", 0.4355, 0.7169, 0.2534], ["N", "4e", 0.1802, 0.7085, 0.6307], ["N", "4e", 0.2413, 0.7237, 0.9619], ["Br", "4e", 0.2401, 0.0092, 0.7607]], "relaxed_in": "r²SCAN+rVV10", "before_relaxation": {"source": "a measured one from the Crystallography Open Database", "space_group": "P2_1/c", "cell": {"a": 3.988, "b": 17.853, "c": 11.201, "beta": 91.62}, "sites": [["C", "4e", 0.0525, 0.1528, 0.0464], ["C", "4e", 0.0795, 0.6498, 0.6996], ["C", "4e", 0.0874, 0.094, 0.8556], ["C", "4e", 0.1222, 0.7133, 0.5087], ["C", "4e", 0.1608, 0.0944, 0.9807], ["C", "4e", 0.3582, 0.7271, 0.1629], ["C", "4e", 0.3929, 0.6871, 0.0591], ["C", "4e", 0.4363, 0.1136, 0.4566], ["H", "4e", 0.0933, 0.1533, 0.1286], ["H", "4e", 0.1225, 0.6487, 0.7816], ["H", "4e", 0.2596, 0.1192, 0.5124], ["H", "4e", 0.2805, 0.0553, 0.0166], ["H", "4e", 0.3436, 0.097, 0.3811], ["H", "4e", 0.4044, 0.5774, 0.0135], ["H", "4e", 0.4358, 0.7137, 0.239], ["N", "4e", 0.1853, 0.7089, 0.6312], ["N", "4e", 0.252, 0.7245, 0.9632], ["Br", "4e", 0.2361, 0.0118, 0.7625]]}}, "measured": ["Measured at 120 K: a = 3.988 Å, b = 17.853 Å, c = 11.201 Å and β = 91.62° (Chapman et al., Green Chem., 2016; COD 7225946). The relaxed volume is 4.4% smaller. In the measured cell, the relaxed fractional coordinates put every atom but H within 0.07 Å of its measured place, and every H within 0.25 Å. A measured place of H is often rough, above all where it was found with X-rays, which hardly see H and put it too near the atom that it is bonded to."], "notes_on_the_results": {"notes": ["DFT reaches this structure both by itself and after a learned potential has taken the relaxation's first steps. No distortion of lower symmetry was looked for, except any that an order of spins or orbitals brings, so the crystal may be unstable against one.", "The strongest bonds, judged by their lengths, form separate C₈H₇N₂Br groups, and the shortest contact between those is H–N at 2.27 Å. Between atoms other than H it is C–N at 3.26 Å.", "No moments survive from a start with parallel spins.", "The band gap is direct, at the zone-boundary point k = (0.5, 0, 0). Here k is in the reciprocal axes of the conventional cell."]}, "run_times": {"relaxation_and_ground_state": ["The learned potential PET-MAD, first guess at the structure, which DFT may not use (72 atoms): 53 s on 4 vCPUs (AMD EPYC).", "r²SCAN+rVV10 single point, 2 runs (72 atoms, 12 k-points, spin-polarised): 13 to 23 s each on 16 vCPUs.", "r²SCAN+rVV10 relaxation, 5 runs (72 atoms): from 15 s (12 k-points, 2 steps) to 79 s (12 k-points, 16 steps) on 16 vCPUs, summing to 2.7 min.", "r²SCAN+rVV10 single point with band energies, 2 runs (72 atoms, 12 k-points): 13 s (bands at 5 k-points) and 27 s (bands at 43 k-points) on 16 vCPUs (Intel Xeon).", "Together these used 68 vCPU-minutes."]}}